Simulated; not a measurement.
{"formula": "Zr2Sn", "space_group": "P4/nmm", "property": "plasma frequency and Fermi velocity", "method": {"name": "r²SCAN", "program": "The DFT code and BoltzTraP2 26.3.1", "known_error": "In our tests on 28 metals, its plasma frequencies missed the measured ones by 13% in the median and were mostly too high, most of all in the magnets Fe and FeSn, at 1.7 and 2.6 times the measured."}, "notes": ["BoltzTraP2 interpolated the bands from 546 irreducible k-points. The sums over the Fermi surface are at 300 K, without spin–orbit coupling. The plasma frequency is Drude's, unscreened. All electrons are taken to have one mean free path λ, which isn't calculated. Correlations that make electrons heavier are left out.", "These are the figures of the magnetic order that is given, and can change much with that order."], "caution": "The crystal's structure or ground state is in some doubt; see the notes after the results.", "structure": {"origin_choice": 2, "cell": {"a": 4.138, "c": 8.074}, "sites": [["Zr", "2a", 0.75, 0.25, 0], ["Zr", "2c", 0.25, 0.25, 0.3573], ["Sn", "2c", 0.25, 0.25, 0.7233]], "relaxed_in": "r²SCAN", "starting_structure": "a calculated one from the Alexandria database"}, "values": {"plasma_frequency_eV": 2.8, "rms_fermi_velocity_1e5_m_per_s": 3.48, "resistivity_times_mean_free_path_1e-16_ohm_m2": 23.5, "lowest_plasma_frequency_eV": 2.23, "highest_plasma_frequency_eV": 3.05, "resistivity_times_mean_free_path_along_best_axis_1e-16_ohm_m2": 20.0, "resistivity_times_mean_free_path_along_worst_axis_1e-16_ohm_m2": 36.1}, "ground_state": {"method": "r²SCAN", "program": "dft", "energy_above_hull_meV_per_atom": 43, "magnetic_order": "antiferromagnetic", "kind_of_order_is_decided_in_this_method": false}, "notes_on_the_results": {"notes": ["The plasma frequency is 3.05 eV in the ab plane and 2.23 along c, with a root mean square of 2.80. On their own k-mesh, these sums have 0.57 states per eV and atom at the Fermi level.", "The resistivity times λ is 20.0 × 10⁻¹⁶ Ω m² in the ab plane and 36.1 along c, with a harmonic mean of 23.5.", "The remaining notes are on the crystal's structure and ground state.", "Another structure of this formula, one built by analogy with a form of Ti₂Sn, in space group P6_3/mmc, lies 13 meV per atom below the crystal.", "The magnetic order is undecided, since the lowest states are too close to rank with confidence. Only some starts reach its moments, and DFT often gives such a metal moments that the real one lacks, so this one's may not be real.", "In its magnetic order, a distortion strains the crystal by up to 0.5% and shifts atoms by up to 0.01 Å, which is averaged out in the structure that is given."]}, "run_times": {"this_property": ["r²SCAN single point with band energies, 5 runs (12 atoms, 400 k-points, spin-polarised): from 22 s (bands at 80 k-points) to 2.2 min (bands at 320 k-points) on 16 vCPUs, summing to 6.4 min.", "BoltzTraP2, band interpolation and Boltzmann transport, 3 runs (12 atoms, 16 bands): from 4 s (225 irreducible k-points) to 6 s (80 irreducible k-points) on 4 vCPUs (AMD EPYC), summing to 15 s.", "Together these used 1.7 vCPU-hours."]}}